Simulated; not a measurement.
{"property": "core-level binding energies and their shifts (XPS)", "surface": "bare monoclinic HfO₂(001)", "species": "TaCl5 (tantalum pentachloride), adsorbed whole. Its Ta is bonded to 1 O of the surface; 2 of its Cl are each bonded to 1 Hf of the surface; 1 of its Cl is bonded to 2 Hf of the surface.", "structure_from": "r²SCAN+rVV10 in our DFT code relaxed it, after a search with a learned potential. It's the lowest structure found in which the adsorbate stays whole, but the search also met a lower product of a reaction. In that functional it lies at -3.53 eV from the clean slab and the free adsorbate.", "series": ["Core levels after adsorption of the compounds MCl5 on bare monoclinic HfO₂(001), changing the central atom M", "Core levels after adsorption of TaCl5 on monoclinic HfO₂(001), changing how the surface is ended"], "slab": "The slab was cut from the bulk crystal, with 4 trilayers, of which the lowest is held. Its back is bare and relaxed. Here its cell has 64 O, 32 Hf, Ta and 5 Cl in all, on 1.06 nm², which makes 0.95 of the added species per nm². The clean face is metastable, as a rearranged form of a slab of 96 atoms lies about 0.4 eV lower in r²SCAN+rVV10.", "definition": "A binding energy is the energy that takes one electron out of that atom's core shell, with the other electrons relaxed and the nuclei held, as in the main line of an X-ray photoelectron spectrum (XPS). It counts from the clean face's vacuum level, with the substrate's own lines held where they are on the clean face, as spectra are aligned in practice. A measured spectrum counts from the sample's Fermi level, and so lies several eV lower, so it's the distances between the lines here, the substrate's included, that compare with one. A shift is this line less the other, so that a positive one is a higher binding energy. Its initial-state part is the change in the depth of the shell's Kohn–Sham level without a hole, and its final-state part is the rest, which is negative where the hole is better screened. Satellites, multiplets and vibrations are left out.", "method": "Plane-wave PAW DFT in VASP 6.6.1, in r²SCAN, HSE06 and PBEsol, all on that one structure, with a cutoff of 450 eV, real-space projectors, Gaussian smearing of 0.05 eV, the Γ point, and the Coulomb kernel cut off across the vacuum. The PAW files are O, Hf_sv_GW, Ta_pv and Cl_GW. Each energy is the difference of two self-consistent total energies, with and without the hole (ΔSCF). The hole is spherical and has no spin, and the rest of the core is frozen. The runs have no spin. The electron leaves the slab. Our own classical correction turns the thin slab, with a hole in every cell, into a thick solid with one hole. It treats the hole as a charge in a layered dielectric (after Komsa and Pasquarello, Phys. Rev. Lett. 110, 095505, 2013), whose permittivity is the slab's own answer to a field in r²SCAN. With a hole the bands' fillings are held, with few or no empty bands, so VASP's warnings of too few bands and of their order are expected. The energy is minimised until a step gains under 3 meV, or for at most 16 steps (twice, if those still gain over 30), in PBEsol from the ground state's orbitals, and then in each other functional from the last one's. That aims at the state which grows out of the ground state, though where the hole pulls an empty level down, electrons can drift into it. Charges are Bader's, from critic2, and count the hole's own. They're only a rough guide to a shift, since a hole makes its atom's basin swell, and the border between two atoms of one element moves easily. So a species' gain of Bader electrons overstates what the hole draws from the slab, most of all where its atom is bonded to the surface. A bond here is a distance within about 0.4 Å of the sum of two covalent radii.", "scale": "The calculation gives only differences, so each functional is made to match one measured line of each element, which no shift depends on: Ta 4f7/2 at 21.6 eV from the Fermi level in tantalum (as given by the X-Ray Data Booklet), with HSE06 made to match r²SCAN on TaCl5 gas instead; Cl 2p3/2 at 207.39 eV in HCl gas (as given by Beach, 1985); Hf 4f7/2 at 14.2 eV from the Fermi level in hafnium (as given by the X-Ray Data Booklet), with HSE06 made to match r²SCAN on HfCl4 gas instead; O 1s at 539.9 eV in H2O gas (as given by Ozaki et al., 2016). ", "known_errors": "Our lab check was on OH, water and small molecules on oxides, half of them on TiO₂. r²SCAN missed 14 measured shifts between two lines of one element in one sample by 0.30 eV on average, or 11% of their mean size (HSE06 by 0.31 eV and PBEsol by 0.29 eV), and by 1.1 at most, and had the right sign in 14 of the 14 of 0.2 eV or more. It missed 4 distances between lines of unlike elements by 0.34 eV on average, or 0.16% (HSE06 by 0.26 eV and PBEsol by 0.53 eV), and by 0.5 at most. That met our own marks. It had no case like this one, with such a species on this sort of substrate, so these values' errors may be larger. A transition metal's own line in a compound is less sure: r²SCAN missed 6 measured shifts of Ti, Cr, Fe and Co between gases by 0.45 eV on average, or 18% (HSE06 by 0.30 eV). The scale of Ta and Hf is set in a metallic crystal, and carries over to other materials less well. On such scales r²SCAN's binding energies of gases were off from measurements by -0.1 to +0.1 eV for Sn, -1.2 to -0.3 eV for Ti, -1.1 to -0.3 eV for Cr, +0.3 to +0.4 eV for Fe and +0.2 to +0.9 eV for Co (at most 0.3%), and no other element was tested. A distance between such a line and another element's has that error too, and shifts between like compounds should be surer. On the molecules by which we chose the PAW files, r²SCAN's shifts differed on average from those of all-electron PySCF, whose whole core relaxes, by 0.19 eV for Ta (6%; 3 molecules; 0.07 eV in the final-state part alone), 0.09 eV for Cl (3%; 7 molecules; 0.03 eV in the final-state part alone), 0.04 eV for Hf (2%; 3 molecules; 0.25 eV in the final-state part alone) and 0.03 eV for O (2%; 8 molecules; 0.05 eV in the final-state part alone). In tests on a few insulators and semiconductors, a line moved by 0.03 eV on average and 0.16 at most with the holes twice as far apart, at the same coverage (21 holes, in PBEsol); by 0.03 eV on average and 0.10 at most with a thicker slab (9 holes, in PBEsol); by 0.01 eV on average and 0.08 at most with a finer k-mesh (15 holes, in PBEsol); by 0.03 eV on average and 0.13 at most with a cutoff of 600 eV and exact projectors (9 holes, in r²SCAN). Between our thin slabs of one compound, the distance of the substrate's own lines from each other varies by up to about 0.4 eV (0.7 in SrTiO₃). No shift of a surface species from a free molecule was checked against measurements, and such a one also has the error of the face's vacuum level. The lines are for this coverage, and include the field of the species in the other cells. In three PBEsol tests outside metals, a quarter of the coverage moved a line by 0.14 to 0.37 eV, or 14 to 27% of the species' change to the vacuum level. A line also depends on its structure: bonds 0.02 Å shorter moved one molecule's Hf 4f by 0.22 eV.", "substrate": {"about": "Its own lines are of a hole on one atom near the clean slab's middle, which is only 5 Å under its outermost atoms, moved by their initial-state shifts to the mean of that element's atoms there.", "binding_energy_eV": {"Hf 4f7/2": {"r²SCAN": 22.11, "HSE06": 22.1, "PBEsol": 21.76}, "O 1s": {"r²SCAN": 536.05, "HSE06": 536.04, "PBEsol": 536.18}}, "standard_deviation_of_those_atoms'_levels_in_r²SCAN_eV": {"Hf": 0.02, "O": 0.19}, "electronic_permittivity_in_the_slab's_middle_in_r²SCAN": 4.2, "change_of_the_vacuum_level_from_the_clean_face's_in_r²SCAN_eV": 0.23}, "lines": [{"line": "Ta 4f7/2", "atom": "Ta1", "which_is": "Ta in TaCl5, bonded to 5 Cl, and to O of the surface", "atoms_like_it_with_itself": 1, "bond_lengths_ang": {"Cl": [2.31, 2.33, 2.4, 2.41, 2.49], "surface O": [1.88]}, "height_over_the_clean_face's_outermost_heavy_atom_ang": 1.6, "binding_energy_eV": {"r²SCAN": 32.51, "HSE06": 32.66, "PBEsol": 31.84}, "shifts": [{"from": "free TaCl5's Ta bonded to 5 Cl", "eV": {"r²SCAN": -1.33, "HSE06": -1.19, "PBEsol": -1.4}, "initial-state_part_in_r²SCAN_eV": 0.09, "final-state_part_in_r²SCAN_eV": -1.42}], "in_r²SCAN": {"bader_charge_without_and_with_the_hole_e": [2.59, 2.29], "species'_gain_of_bader_electrons_with_the_hole": 0.49, "correction_for_the_hole's_images_already_included_eV": 3.27}}, {"line": "Cl 2p3/2", "atom": "Cl2", "which_is": "Cl in TaCl5, bonded to Ta, and to 2 Hf of the surface", "atoms_like_it_with_itself": 1, "bond_lengths_ang": {"Ta": [2.49], "surface Hf": [2.8, 2.98]}, "height_over_the_clean_face's_outermost_heavy_atom_ang": 1.3, "binding_energy_eV": {"r²SCAN": 205.09, "HSE06": 205.14, "PBEsol": 205.07}, "shifts": [{"from": "free TaCl5's Cl bonded to Ta (the mean of 5 such atoms, at 205.97 eV in r²SCAN, which lie from 205.54 to 206.26)", "eV": {"r²SCAN": -0.87, "HSE06": -0.86, "PBEsol": -0.9}, "initial-state_part_in_r²SCAN_eV": 0.28, "final-state_part_in_r²SCAN_eV": -1.15}], "in_r²SCAN": {"bader_charge_without_and_with_the_hole_e": [-0.62, 0.02], "species'_gain_of_bader_electrons_with_the_hole": 0.19, "correction_for_the_hole's_images_already_included_eV": 3.26}}, {"line": "Cl 2p3/2", "atom": "Cl3", "which_is": "Cl in TaCl5, bonded to Ta, and to Hf of the surface", "atoms_like_it_with_itself": 1, "bond_lengths_ang": {"Ta": [2.4], "surface Hf": [2.85]}, "height_over_the_clean_face's_outermost_heavy_atom_ang": 1.5, "binding_energy_eV": {"r²SCAN": 204.8, "HSE06": 204.85, "PBEsol": 204.78}, "shifts": [{"from": "free TaCl5's Cl bonded to Ta (the mean of 5 such atoms, at 205.97 eV in r²SCAN, which lie from 205.54 to 206.26)", "eV": {"r²SCAN": -1.17, "HSE06": -1.15, "PBEsol": -1.18}, "initial-state_part_in_r²SCAN_eV": 0.02, "final-state_part_in_r²SCAN_eV": -1.19}], "in_r²SCAN": {"bader_charge_without_and_with_the_hole_e": [-0.58, 0.04], "species'_gain_of_bader_electrons_with_the_hole": 0.19, "correction_for_the_hole's_images_already_included_eV": 3.29}}, {"line": "Cl 2p3/2", "atom": "Cl4", "which_is": "Cl in TaCl5, bonded to Ta, and to Hf of the surface", "atoms_like_it_with_itself": 1, "bond_lengths_ang": {"Ta": [2.41], "surface Hf": [2.79]}, "height_over_the_clean_face's_outermost_heavy_atom_ang": 1.4, "binding_energy_eV": {"r²SCAN": 205.24, "HSE06": 205.3, "PBEsol": 205.18}, "shifts": [{"from": "free TaCl5's Cl bonded to Ta (the mean of 5 such atoms, at 205.97 eV in r²SCAN, which lie from 205.54 to 206.26)", "eV": {"r²SCAN": -0.73, "HSE06": -0.71, "PBEsol": -0.78}, "initial-state_part_in_r²SCAN_eV": 0.42, "final-state_part_in_r²SCAN_eV": -1.15}], "in_r²SCAN": {"bader_charge_without_and_with_the_hole_e": [-0.59, 0.04], "species'_gain_of_bader_electrons_with_the_hole": 0.2, "correction_for_the_hole's_images_already_included_eV": 3.27}}, {"line": "Cl 2p3/2", "atom": "Cl5", "which_is": "Cl in TaCl5, bonded to Ta", "atoms_like_it_with_itself": 1, "bond_lengths_ang": {"Ta": [2.31]}, "height_over_the_clean_face's_outermost_heavy_atom_ang": 3.9, "binding_energy_eV": {"r²SCAN": 204.5, "HSE06": 204.58, "PBEsol": 204.49}, "shifts": [{"from": "free TaCl5's Cl bonded to Ta (the mean of 5 such atoms, at 205.97 eV in r²SCAN, which lie from 205.54 to 206.26)", "eV": {"r²SCAN": -1.47, "HSE06": -1.42, "PBEsol": -1.47}, "initial-state_part_in_r²SCAN_eV": -0.34, "final-state_part_in_r²SCAN_eV": -1.13}], "in_r²SCAN": {"bader_charge_without_and_with_the_hole_e": [-0.53, 0.11], "species'_gain_of_bader_electrons_with_the_hole": 0.29, "correction_for_the_hole's_images_already_included_eV": 3.53}}, {"line": "Cl 2p3/2", "atom": "Cl6", "which_is": "Cl in TaCl5, bonded to Ta", "atoms_like_it_with_itself": 1, "bond_lengths_ang": {"Ta": [2.33]}, "height_over_the_clean_face's_outermost_heavy_atom_ang": 1.7, "binding_energy_eV": {"r²SCAN": 204.89, "HSE06": 204.94, "PBEsol": 204.85}, "shifts": [{"from": "free TaCl5's Cl bonded to Ta (the mean of 5 such atoms, at 205.97 eV in r²SCAN, which lie from 205.54 to 206.26)", "eV": {"r²SCAN": -1.08, "HSE06": -1.06, "PBEsol": -1.12}, "initial-state_part_in_r²SCAN_eV": 0.14, "final-state_part_in_r²SCAN_eV": -1.22}], "in_r²SCAN": {"bader_charge_without_and_with_the_hole_e": [-0.54, 0.07], "species'_gain_of_bader_electrons_with_the_hole": 0.2, "correction_for_the_hole's_images_already_included_eV": 3.32}}, {"line": "Hf 4f7/2", "atom": "Hf7", "which_is": "surface Hf bonded to 5 O, and to 2 Cl of the species", "atoms_like_it_with_itself": 1, "bond_lengths_ang": {"O": [1.93, 1.97, 2.08, 2.18, 2.42], "species Cl": [2.79, 2.85]}, "height_over_the_clean_face's_outermost_heavy_atom_ang": -0.8, "binding_energy_eV": {"r²SCAN": 22.33, "HSE06": 22.32, "PBEsol": 21.94}, "shifts": [{"from": "the substrate's own line", "eV": {"r²SCAN": 0.21, "HSE06": 0.22, "PBEsol": 0.18}, "initial-state_part_in_r²SCAN_eV": 0.16, "final-state_part_in_r²SCAN_eV": 0.05}], "in_r²SCAN": {"bader_charge_without_and_with_the_hole_e": [2.56, 2.68], "correction_for_the_hole's_images_already_included_eV": 3.06}}, {"line": "O 1s", "atom": "O8", "which_is": "surface O bonded to 2 Hf, and to Ta of the species", "atoms_like_it_with_itself": 1, "bond_lengths_ang": {"Hf": [2.22, 2.42], "species Ta": [1.88]}, "height_over_the_clean_face's_outermost_heavy_atom_ang": -0.3, "binding_energy_eV": {"r²SCAN": 536.55, "HSE06": 536.58, "PBEsol": 536.59}, "shifts": [{"from": "the substrate's own line", "eV": {"r²SCAN": 0.51, "HSE06": 0.53, "PBEsol": 0.41}, "initial-state_part_in_r²SCAN_eV": 0.75, "final-state_part_in_r²SCAN_eV": -0.24}], "in_r²SCAN": {"bader_charge_without_and_with_the_hole_e": [-1.21, -0.77], "correction_for_the_hole's_images_already_included_eV": 3.23}}, {"line": "Hf 4f7/2", "atom": "Hf9", "which_is": "surface Hf bonded to 6 O, and to Cl of the species", "atoms_like_it_with_itself": 1, "bond_lengths_ang": {"O": [2.0, 2.01, 2.09, 2.18, 2.22, 2.26], "species Cl": [2.98]}, "height_over_the_clean_face's_outermost_heavy_atom_ang": -1.2, "binding_energy_eV": {"r²SCAN": 22.43, "HSE06": 22.43, "PBEsol": 22.04}, "shifts": [{"from": "the substrate's own line", "eV": {"r²SCAN": 0.32, "HSE06": 0.33, "PBEsol": 0.28}, "initial-state_part_in_r²SCAN_eV": 0.27, "final-state_part_in_r²SCAN_eV": 0.05}], "in_r²SCAN": {"bader_charge_without_and_with_the_hole_e": [2.63, 2.76], "correction_for_the_hole's_images_already_included_eV": 3.04}}, {"line": "Hf 4f7/2", "atom": "Hf10", "which_is": "surface Hf bonded to 5 O, and to Cl of the species", "atoms_like_it_with_itself": 1, "bond_lengths_ang": {"O": [1.98, 2.0, 2.07, 2.08, 2.28], "species Cl": [2.8]}, "height_over_the_clean_face's_outermost_heavy_atom_ang": -0.9, "binding_energy_eV": {"r²SCAN": 22.02, "HSE06": 22.02, "PBEsol": 21.67}, "shifts": [{"from": "the substrate's own line", "eV": {"r²SCAN": -0.09, "HSE06": -0.08, "PBEsol": -0.09}, "initial-state_part_in_r²SCAN_eV": -0.19, "final-state_part_in_r²SCAN_eV": 0.1}], "in_r²SCAN": {"bader_charge_without_and_with_the_hole_e": [2.59, 2.72], "correction_for_the_hole's_images_already_included_eV": 3.03}}], "agreement_of_the_functionals": {"shifts_whose_sign_they_agree_on": 9, "shifts_whose_sign_they_disagree_on": 0, "other_shifts_within_0.1_eV_of_zero_in_one_or_more": 1, "their_mean_span": "0.07 eV, or 9% of the shifts' mean size"}, "clean_face's_top_atoms'_binding_energies_in_r²SCAN_eV": ["O bonded to 2 Hf, 0.3 Å deep: 535.15", "Hf bonded to 5 O, 0.9 Å deep: 22.14", "Hf bonded to 6 O, 1.1 Å deep: 21.97", "O bonded to 3 Hf, 1.7 Å deep: 536.33", "O bonded to 4 Hf, 2.0 Å deep: 536.36", "O bonded to 4 Hf, 2.6 Å deep: 536.13"], "structure": {"about": "In Å, with z along the outward normal. The atoms with lines are numbered, and the rest of the species and the slab's nearest atoms follow.", "cell_ang": [[10.179, 0.0, 0.0], [0.0, 10.368, 0.0], [0.0, 0.0, 24.0]], "atoms": ["Ta1 0.00 0.00 0.00", "Cl2 2.47 -0.06 -0.36", "Cl3 -0.22 2.39 -0.12", "Cl4 -2.40 0.09 -0.17", "Cl5 0.44 0.18 2.26", "Cl6 -0.12 -2.33 0.08", "Hf7 -1.69 1.58 -2.42", "O8 0.08 0.03 -1.88", "Hf9 1.45 -1.46 -2.78", "Hf10 3.58 1.40 -2.47", "O -2.89 2.86 -1.60", "O -0.29 2.67 -3.26", "O 4.81 2.72 -3.30", "O 2.43 -2.81 -1.66", "O 2.44 2.82 -1.65", "O -0.21 -2.49 -3.26", "O 5.18 0.20 -1.95", "O 2.85 -0.16 -3.63", "O -2.29 -0.06 -3.56", "O 2.44 -2.74 -4.25", "O -2.67 2.44 -4.17", "O 0.50 -0.45 -4.56", "O 2.45 2.36 -4.21", "O -2.83 -2.63 -1.64", "Hf -3.84 -1.21 -2.72", "Hf -1.49 -3.77 -2.50", "Hf 1.17 3.96 -2.71", "Hf 3.72 -3.90 -2.60", "Hf -1.16 3.54 -5.09", "Hf -3.96 4.03 -2.77", "O -0.02 5.30 -1.88", "Hf 3.90 3.53 -5.09", "Hf -1.10 -1.61 -5.06", "Hf 3.98 -1.61 -5.11"]}, "run_times": ["the ground state of a slab in VASP, in PBEsol and then r²SCAN and then HSE06, with its answer to a field (102 atoms): 2,677 s on 16 vCPUs (Intel Xeon).", "a core hole of a slab in VASP, in PBEsol and then r²SCAN and then HSE06, 10 runs (102 atoms): 987 to 2,471 s each on 16 vCPUs (AMD EPYC, Intel Xeon)."]}